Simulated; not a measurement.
{"material": "amorphous As₃₂In₅Se₆₃", "family": "infrared chalcogenide glasses", "design": {"base": "Se", "second": "In", "second_percent": 5, "third": "As", "third_percent": 32, "fourth": null, "fourth_percent": 0}, "nominal_atomic_percent": {"As": 32.0, "In": 5.0, "Se": 63.0}, "method": "A learned potential (a NEP) cooled 6 melts of about 100 atoms (starting temperature 1200 K) at 0.7 K/ps, under 0.3 GPa, and another, PET-MAD, annealed them. r²SCAN+rVV10 then relaxed each glass's atoms and volume at 0 K. The melts were cooled under a load, which was chosen to bring six trial glasses near their measured densities. So fast a quench leaves more disorder than a real glass has, and the composition may really crystallise or unmix. VASP then calculated the cells in r²SCAN+rVV10 at one k-point, without spin. A cell counts as relaxed if no force is over 0.15 eV/Å. A learned potential proposes how the ions follow a strain or a field, and directions in which it slides are pinned. That can leave one cell's modulus a fifth too high. The moduli are Voigt's averages, an upper bound. Neighbours are counted within 0.4 Å of the sum of their covalent radii but not across four-membered rings, and their means are over the atoms. The mean bond length averages each kind of bond's median. The formation energy is from the elements' crystals and molecules, whose runs had their own cutoff and k-meshes, with no correction. The electrons' responses are plain r²SCAN's. The spectrum is of independent electrons on a finer mesh, with the empty bands raised by HSE06's shift. Tauc's line is fitted where α is 100,000 to 400,000 per cm. The index is at 1550 nm, from that spectrum alone. The index leaves out the defects' absorption, below the Tauc gap or under 0.25 eV in r²SCAN. A nearly gapless cell's index can be a fifth from the others'.", "check_against_measurements": {"summary": "Against measurements on chalcogenide films and glasses, this method's mean error, and its root-mean-square error in a change, were: density 3% low and 4% (32 cases, and 1 with no value); Young's modulus 14% low and 20% (32 cases); index 7% high and 11% (18 cases); dielectric constant κ 4% high and 24% (8 cases, and 2 with no value); Tauc gap 22% low and 29% (27 cases). Over amorphous materials of all sorts, they were 1% high and 2% for 50 bond lengths, and 1% high and 13% for 53 coordination numbers. Between like materials the Tauc gap did no better than predicting no change. There were too few cases to judge dielectric constant κ. No formation energy or thermal conductivity was compared.", "properties": {"density": {"bar": "met", "least_change_taken_as_resolved": "10%"}, "Young's modulus": {"bar": "missed, with an error in a change of 20%, against a bar of 13% and 44% for predicting no change", "least_change_taken_as_resolved": "22%"}, "refractive index": {"bar": "missed, with an error in a change of 11%, against a bar of 3.5% and 22% for predicting no change", "least_change_taken_as_resolved": "13%"}, "mean bond length": {"bar": "missed, with an error in a change of 2.7% among films, against a bar of 2% and 22% for predicting no change", "least_change_taken_as_resolved": "4%"}, "mean coordination number": {"bar": "missed, with an error in a change of 13% (15% among films), against a bar of 10% and 69% for predicting no change", "least_change_taken_as_resolved": "17%"}}, "failed": {"Tauc gap, between like materials": "an error in a change of 29%, against a bar of 9% and 24% for predicting no change"}}, "remarks": ["Tauc's line is fitted to the cells' mean r²SCAN spectrum of independent electrons, raised by that much, where α is 100,000 to 400,000 cm⁻¹."], "density_g_per_cm3": {"mean": 4.518, "standard_error": 0.025, "cells": 6}, "youngs_modulus_gpa": {"mean": 15.506, "standard_error": 0.614, "cells": 6}, "refractive_index": {"mean": 2.851, "standard_error": 0.035, "cells": 4}, "static_dielectric_constant": {"mean": 13.163, "standard_error": 0.9, "cells": 2}, "tauc_gap_ev": {"mean": 1.52, "standard_error": 0.037, "cells": 4}, "mean_coordination": {"mean": 2.52, "standard_error": 0.017, "cells": 6}, "mean_bond_length_angstrom": {"mean": 2.464, "standard_error": 0.004, "cells": 6}, "formation_energy_ev_per_atom": {"mean": -0.086, "standard_error": 0.002, "cells": 6}, "reuss_lower_bound_on_youngs_modulus_gpa": 13.386, "neighbours": {"As": {"As": {"number": 0.094, "median_distance_angstrom": 2.57}, "Se": {"number": 2.922, "median_distance_angstrom": 2.424}}, "In": {"Se": {"number": 4.567, "median_distance_angstrom": 2.659}}, "Se": {"As": {"number": 1.484, "median_distance_angstrom": 2.424}, "In": {"number": 0.362, "median_distance_angstrom": 2.659}, "Se": {"number": 0.259, "median_distance_angstrom": 2.358}}}, "spectrum": {"note": "Near and below the gap it includes the defect states that so fast a quench leaves.", "photon_energy_ev": [0.5, 1.0, 1.5, 2.0, 2.5, 3.0, 3.5, 4.0, 4.5], "epsilon_2": [0.0, 1.309, 0.9, 1.899, 4.98, 7.682, 9.063, 9.713, 9.597]}, "notes_on_the_results": {"remarks": ["Cell 2 gave no response to a field. Its gap in r²SCAN is under 0.25 eV, which is too narrow for a finite field.", "Cell 4 gave no response to a field. Its gap in r²SCAN is under 0.25 eV, which is too narrow for a finite field.", "HSE06's highest filled and lowest empty levels at Γ, which may be a defect's, lie 1.30, 0.17, 1.03, 0.36 eV apart in the cells. It puts the six levels on each side of the gap 0.47 eV further apart, on average, than r²SCAN does.", "The cells' own indices are 2.861, 2.766, 2.937, 2.837, and those cells' mean density is 4.499 g/cm³."]}, "run_times": ["melt and quench on a learned NEP in LAMMPS, and an anneal on PET-MAD-S 1.6, 6 runs (97 to 103 atoms): 1,150 to 1,282 s each on 4 vCPUs (AMD EPYC).", "r²SCAN+rVV10 relaxation in VASP, 6 runs (97 to 103 atoms): 734 to 3,332 s each on 16 vCPUs (AMD EPYC, Intel Xeon).", "r²SCAN response to a field in VASP, 2 runs (97 atoms): 1,109 to 2,895 s each on 16 vCPUs (AMD EPYC, Intel Xeon).", "r²SCAN+rVV10 force constants in VASP, 2 runs (97 atoms): 423 to 739 s each on 16 vCPUs (AMD EPYC, Intel Xeon).", "r²SCAN+rVV10 elastic constants in VASP, 6 runs (97 to 103 atoms): 817 to 1,204 s each on 16 vCPUs (AMD EPYC, Intel Xeon).", "HSE06 levels in VASP, 4 runs (97 to 103 atoms): 222 to 1,426 s each on 16 vCPUs (AMD EPYC, Intel Xeon).", "r²SCAN optical spectrum in VASP, 4 runs (97 to 103 atoms): 452 to 790 s each on 16 vCPUs (AMD EPYC).", "r²SCAN response to a field in VASP, with no result, 2 runs: 93 to 125 s each on 16 vCPUs (AMD EPYC)."]}